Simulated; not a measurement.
{"formula": "LaMg9Zn2", "space_group": "I4_1/amd", "property": "electric field gradients and quadrupole couplings", "method": {"name": "r²SCAN", "program": "dft", "known_error": "In our tests on 74 crystals, 83 quadrupole couplings of various elements lay typically 10% from the measured ones, and within 25% four times in five, though small ones can be far off."}, "notes": ["The gradients are for atoms at rest. Vzz is the tensor's principal value of largest size. A coupling is the size of eQVzz/h, for the isotope's tabulated quadrupole moment Q (Stone, IAEA, INDC(NDS)-0833, 2021). A site's number counts its element's sites in the structure's order."], "caution": "Some of these results are doubtful; see the notes after them.", "values": {"sites": {"La": {"Vzz_1e21_V_per_m2": -2.36, "asymmetry": 0.0, "Vzz_axis": "along c (towards a neighbouring Mg)", "isotope": "139La", "quadrupole_coupling_size_MHz": 11.7, "highest_NQR_line_MHz": 2.52}, "Mg1": {"Vzz_1e21_V_per_m2": -0.29, "asymmetry": 0.0, "isotope": "25Mg", "quadrupole_coupling_size_MHz": 1.37, "highest_NQR_line_MHz": 0.412}, "Mg2": {"Vzz_1e21_V_per_m2": -0.35, "asymmetry": 0.92, "isotope": "25Mg", "quadrupole_coupling_size_MHz": 1.68, "highest_NQR_line_MHz": 0.449}, "Zn": {"Vzz_1e21_V_per_m2": -1.96, "asymmetry": 0.99, "isotope": "67Zn", "quadrupole_coupling_size_MHz": 5.77, "highest_NQR_line_MHz": 1.53}}}, "structure": {"origin_choice": 2, "cell": {"a": 11.898, "c": 7.581}, "sites": [["La", "4a", 0, 0.75, 0.125], ["Mg", "4b", 0, 0.25, 0.375], ["Mg", "32i", 0.1224, 0.051, 0.1856], ["Zn", "8d", 0, 0, 0.5]], "relaxed_in": "r²SCAN", "starting_structure": "a calculated one from the Alexandria database"}, "ground_state": {"method": "r²SCAN", "program": "dft", "energy_above_hull_meV_per_atom": 15, "magnetic_order": "none"}, "notes_on_the_results": {"notes": ["At La, a coarser mesh of k-points changes the gradient by 8%.", "At Mg1, Mg2 and Zn, a coarser mesh of k-points may change the gradient by up to a quarter, or by 0.04 × 10²¹ V/m² where it is small.", "Where the asymmetry is near 1, Vzz's sign and axis say little."]}, "run_times": {"this_property": ["r²SCAN single point with electric field gradients, 2 runs (24 atoms): 11 s (180 k-points) and 27 s (360 k-points) on 16 vCPUs."]}}